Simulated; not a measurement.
{"formula": "Rb2GeBr6", "space_group": "Fm-3m", "property": "effective masses", "method": {"name": "r²SCAN+rVV10 without spin–orbit coupling or phonons, as the bare bands' conductivity masses, averaged over each edge's carriers at 300 K", "program": "The DFT code and BoltzTraP2 26.3.1"}, "notes": ["The distance to the next band is the least at one k-point, among the states within 0.1 eV of the edge.", "Spin–orbit coupling splits a degenerate valence top, and in our tests on nine cubic crystals made the holes' density-of-states mass 1.8 times lighter."], "caution": "Some of these results are doubtful; see the notes after them.", "structure": {"cell": {"a": 10.384}, "sites": [["Rb", "8c", 0.25, 0.25, 0.25], ["Ge", "4a", 0, 0, 0], ["Br", "24e", 0.2398, 0, 0]], "relaxed_in": "r²SCAN+rVV10", "starting_structure": "a calculated one from the Alexandria database"}, "values": {"electron_mass_mₑ": 0.34, "electron_density_of_states_mass_mₑ": 0.33, "effective_density_of_conduction_states_at_300_K_per_cm3": 4.7e+18, "conduction_bottom_at": "Γ", "distance_to_the_next_conduction_band_eV": 4.5, "hole_mass_mₑ": 1.5, "hole_density_of_states_mass_mₑ": 5.7, "effective_density_of_valence_states_at_300_K_per_cm3": 3.4e+20, "valence_top_at": "Γ", "distance_to_the_next_valence_band_eV": 0.0}, "ground_state": {"method": "r²SCAN+rVV10", "program": "dft", "energy_above_hull_meV_per_atom": 0, "magnetic_order": "none"}, "notes_on_the_results": {"notes": ["Three bands meet at the valence top, to within 5 meV.", "The gap of these bands, 0.88 eV, is well under HSE06's with spin–orbit coupling, 1.53, so their edges may be other states than the real ones, or have other shapes.", "The remaining notes are on the crystal's structure and ground state.", "At its size, the gap in r²SCAN+rVV10 is typically 20 to 40% too narrow, by our tests, and can be under half the real one."], "on_the_method": {"known_error": "These bands' gap is far from HSE06's, which our tests don't cover, and a light band's mass can then be off by a factor of two or more."}}, "run_times": {"this_property": ["r²SCAN+rVV10 single point with band energies, 2 runs (9 atoms, 5×5×5 k-mesh): 7 s (bands at 16 k-points) and 9 s (bands at 10 k-points) on 4 vCPUs.", "r²SCAN+rVV10 single point with band energies, 4 runs (9 atoms, 5×5×5 k-mesh): from 6 s to 17 s (both of those: bands at 320 k-points) on 16 vCPUs (AMD EPYC), summing to 41 s.", "BoltzTraP2, band interpolation and Boltzmann transport (9 atoms, 4 bands, 228 irreducible k-points): 10 s on 4 vCPUs (AMD EPYC).", "Together these used 13 vCPU-minutes."]}}